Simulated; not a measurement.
{"formula": "Lu3Pd4", "space_group": "R-3", "property": "electric field gradients and quadrupole couplings", "method": {"name": "r²SCAN", "program": "our DFT code", "known_error": "In our tests on 74 crystals, 83 quadrupole couplings of various elements lay typically 10% from the measured ones, and within 25% four times in five, though small ones can be far off."}, "notes": ["The gradients are for atoms at rest. Vzz is the tensor's principal value of largest size. A coupling is the size of eQVzz/h, for the isotope's tabulated quadrupole moment Q (Stone, IAEA, INDC(NDS)-0833, 2021). A site's number counts its element's sites in the structure's order.", "Spin–orbit coupling is left out, which can move the gradients at and beside Lu. In our tests it moved some heavy elements' by next to nothing, and Bi's in Bi₂Se₃ by over half."], "caution": "Some of these results are doubtful; see the notes after them.", "values": {"sites": {"Lu": {"Vzz_1e21_V_per_m2": -6.54, "asymmetry": 0.33, "Vzz_axis": "at 15° to its shortest bond (to Pd)", "isotope": "175Lu", "quadrupole_coupling_size_MHz": 552, "highest_NQR_line_MHz": 117}, "Pd1": {"Vzz_1e21_V_per_m2": -13.4, "asymmetry": 0.0, "isotope": "105Pd", "quadrupole_coupling_size_MHz": 213, "highest_NQR_line_MHz": 64.0}, "Pd2": {"Vzz_1e21_V_per_m2": -10.1, "asymmetry": 0.0, "isotope": "105Pd", "quadrupole_coupling_size_MHz": 161, "highest_NQR_line_MHz": 48.3}, "Pd3": {"Vzz_1e21_V_per_m2": 4.31, "asymmetry": 0.85, "isotope": "105Pd", "quadrupole_coupling_size_MHz": 68.8, "highest_NQR_line_MHz": 18.6}}}, "structure": {"cell": {"a": 12.864, "c": 5.655}, "sites": [["Lu", "18f", 0.0406, 0.2119, 0.2335], ["Pd", "3a", 0, 0, 0], ["Pd", "3b", 0, 0, 0.5], ["Pd", "18f", 0.05, 0.2656, 0.7195]], "relaxed_in": "r²SCAN", "starting_structure": "a calculated one from the Materials Project"}, "ground_state": {"method": "r²SCAN", "program": "our DFT code", "energy_above_hull_meV_per_atom": 0, "magnetic_order": "none"}, "notes_on_the_results": {"notes": ["The gradient at Pd1, Pd2 and Pd3 is what is left of large parts that cancel. In our repeats of gradients over 0.3 × 10²¹ V/m² that passed our other checks, our DFT code's and VASP's sizes differed by over a quarter at 3 of 36 sites of Pd and 12 of 55 of Pt.", "At Pd1, Pd2 and Pd3, a coarser mesh of k-points may change the gradient by up to a quarter, or by 0.04 × 10²¹ V/m² where it is small.", "Where the asymmetry is near 1, Vzz's sign and axis say little."]}, "run_times": {"this_property": ["Our DFT code, r²SCAN single point with electric field gradients, 2 runs (14 atoms): 25 s (432 k-points) and 39 s (864 k-points) on 16 vCPUs (AMD EPYC)."]}}